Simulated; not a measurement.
{"formula": "Cs3Gd2Cl9", "space_group": "P-3m1", "property": "effective masses", "method": {"name": "r²SCAN+rVV10 without spin–orbit coupling or phonons, as the bare bands' conductivity masses, averaged over each edge's carriers at 300 K", "program": "The DFT code and BoltzTraP2 26.3.1"}, "notes": ["A carrier's mass is the harmonic mean over directions.", "The distance to the next band is the least at one k-point, among the states within 0.1 eV of the edge.", "Spin–orbit coupling on its heavy atoms can change the masses markedly.", "The moments are held in their order, which a real crystal may have lost at 300 K. Another order, even of nearly the same energy, can halve or double a heavy mass.", "Values are capped at 50 mₑ. A heavier mass is only rough, and the interpolation's noise can make it far too light.", "The remaining notes are on the crystal's structure and ground state.", "The gap of a halide in r²SCAN+rVV10 is typically 25 to 35% too narrow, by our tests.", "r²SCAN+rVV10 can choose the wrong magnetic order, or give one to a crystal that really has none."], "caution": "Some of these results are doubtful; see the notes after them.", "structure": {"cell": {"a": 7.467, "c": 9.326}, "sites": [["Cs", "1a", 0, 0, 0], ["Cs", "2d", "1/3", "2/3", 0.3529], ["Gd", "2d", "1/3", "2/3", 0.816], ["Cl", "3e", 0.5, 0, 0], ["Cl", "6i", 0.1644, 0.8356, 0.6723]], "relaxed_in": "r²SCAN+rVV10", "starting_structure": "a calculated one from the Open Quantum Materials Database"}, "values": {"electron_mass_mₑ": "over 50", "electron_masses_by_direction_mₑ": {"in the ab plane": "over 50", "along c": "over 50"}, "electron_density_of_states_mass_mₑ": 35, "effective_density_of_conduction_states_at_300_K_per_cm3": 5.2e+21, "conduction_bottom_at": "A", "distance_to_the_next_conduction_band_of_its_spin_eV": 0.04, "hole_mass_mₑ": 2.8, "hole_masses_by_direction_mₑ": {"in the ab plane": 2.2, "along c": 5.3}, "hole_density_of_states_mass_mₑ": 7.7, "effective_density_of_valence_states_at_300_K_per_cm3": 5.3e+20, "valence_top_at": "A", "distance_to_the_next_valence_band_of_its_spin_eV": 0.0}, "ground_state": {"method": "r²SCAN+rVV10", "program": "dft", "energy_above_hull_meV_per_atom": 17, "magnetic_order": "antiferromagnetic", "kind_of_order_is_decided_in_this_method": false}, "notes_on_the_results": {"notes": ["Electrons, whose edge lies at A: 1000 mₑ in the ab plane and 2300 along c, with a harmonic mean of 1300. Their density-of-states mass, with all bands and valleys, is 35.1 mₑ. At the edge's own wavevector, the next band of its spin lies 0.04 eV higher. Among the states within 0.1 eV of the edge, that vertical distance is no smaller.", "HSE06 puts the conduction bottom at Γ, so the electrons' masses may differ from these.", "The conduction bottom is probably gadolinium's empty 4f level, as it chiefly was in 161 of the 162 similar crystals with such heavy electrons whose edges we analysed. The electrons' masses then depend strongly on where that level falls, and in one repeat a second code's was nearly three times as heavy.", "The remaining notes are on the crystal's structure and ground state.", "Another structure of this formula, one built by analogy with a form of Cs₃Y₂Cl₉, in space group R-3c, lies 16 meV per atom below the crystal.", "The magnetic order is undecided, since the lowest states are too close to rank with confidence."], "on_the_method": {"known_error": "We have no test on magnets or on bands as narrow as its electrons', whose masses depend strongly on the functional, and whose real carriers often hop as small polarons."}}, "run_times": {"this_property": ["r²SCAN+rVV10 single point with band energies, 5 runs (14 atoms, 100 k-points, spin-polarised): from 30 s (bands at 24 k-points) to 1.9 min (bands at 320 k-points) on 16 vCPUs (Intel Xeon), summing to 5.9 min.", "BoltzTraP2, band interpolation and Boltzmann transport (14 atoms, 32 bands, 388 irreducible k-points): 8 s on 4 vCPUs (AMD EPYC).", "Together these used 95 vCPU-minutes."]}}